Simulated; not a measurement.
{"formula": "Ta2NbGa", "space_group": "P4/mmm", "property": "relaxed structure and formation energy", "method": {"name": "r²SCAN", "program": "dft", "known_error": "On alloys and other crystals with few anions or none in our tests, it missed measured formation enthalpies by 0.05 eV per atom and volumes by 1.5% on average. Its competing phases and elements may have used any of our builds. Put on one zero, their energies agreed within 0.13 meV per atom in nine of ten, but about one magnetic run in fifty ended in another state."}, "notes": ["A learned potential took the relaxation's first steps, and DFT finished it. No distortion of lower symmetry was looked for, except any that an order of spins or orbitals brings, so the crystal may be unstable against one.", "The values with spin–orbit coupling rest on a further run, with no atom moved. All the others leave it out.", "The hull is built from a list of measured and predicted phases of these elements, in the same method. Most of those were relaxed by a learned potential and then loosely by DFT, which in a few left the potential's cell as it was.", "In our tests the cohesive energies of 22 transition metals missed by 0.4 eV per atom on average, and a compound carries its elements' errors in proportion.", "The states at the Fermi level are averaged over about 0.1 eV.", "The formation energy is relative to bcc Ta, bcc Nb and α-Ga.", "Our list of phases has no other structure of this formula, so none was compared."], "structure": {"cell": {"a": 3.388, "c": 5.975}, "sites": [["Ta", "2g", 0, 0, 0.2566], ["Nb", "1c", 0.5, 0.5, 0], ["Ga", "1d", 0.5, 0.5, 0.5]], "relaxed_in": "r²SCAN", "before_relaxation": {"source": "a calculated one from the Alexandria database", "space_group": "P4/mmm", "cell": {"a": 3.409, "c": 6.014}, "sites": [["Ta", "2g", 0, 0, 0.2565], ["Nb", "1c", 0.5, 0.5, 0], ["Ga", "1d", 0.5, 0.5, 0.5]]}}, "values": {"formation_energy_eV_per_atom": -0.19, "energy_above_hull_meV_per_atom": 92, "cohesive_energy_eV_per_atom": 6.49, "band_gap_eV": 0.0, "states_at_fermi_level_per_eV_per_atom": 0.49, "unenhanced_sommerfeld_coefficient_mJ_per_K2_per_mol_of_atoms": 1.15, "density_g_per_cm3": 12.7, "volume_Å3_per_atom": 17.14, "magnetic_order": "none", "formation_energy_with_spin_orbit_eV_per_atom": -0.194, "band_gap_with_spin_orbit_eV": 0.0, "states_at_fermi_level_with_spin_orbit_per_eV_per_atom": 0.51, "dimensions_of_bonding": 3, "is_polar": false, "nearest_neighbours_Å": {"Ta–Ga": 2.8, "Ta–Nb": 2.84}, "neighbours": {"Ta": "4 Ga at 2.80 Å, 4 Nb at 2.84 Å and 6 Ta (1 at 2.91, 1 at 3.07 and 4 at 3.39 Å)", "Nb": "8 Ta at 2.84 Å, 2 Ga at 2.99 Å and 4 Nb at 3.39 Å", "Ga": "8 Ta at 2.80 Å and 2 Nb at 2.99 Å"}, "shortest_distances_of_other_pairs_Å": {"Ga–Ga": 3.39}, "lowest_mixture_of_other_formulas": [{"formula": "TaNb2Ga2", "space_group": "P4/mbm", "share_of_atoms": 0.625, "formation_energy_eV_per_atom": -0.445, "structure_is_from": "OQMD"}, {"formula": "Ta", "space_group": "P-42_1m", "share_of_atoms": 0.375, "formation_energy_eV_per_atom": -0.01, "lies_below_the_elements_reference": true, "structure_is_from": "the Materials Project"}], "energy_above_that_mixture_meV_per_atom": 92}, "notes_on_the_results": {"notes": ["No lower state came from starting with parallel or opposed spins. The first, coarse run had moments, which died in the relaxation."]}, "run_times": {"relaxation_and_ground_state": ["The learned potential PET-MAD, first guess at the structure, which DFT may not use (4 atoms): 12 s on 4 vCPUs (AMD EPYC).", "r²SCAN single point, 11 runs: from 7 s (4 atoms, 486 k-points, light settings) to 16 s (8 atoms, 256 k-points, spin-polarised, light settings) on 4 vCPUs, summing to 1.9 min.", "r²SCAN relaxation, 2 runs (4 atoms, 512 k-points, spin-polarised, 6 steps): 32 to 34 s each on 4 vCPUs (AMD EPYC).", "r²SCAN relaxation (4 atoms, 3,072 k-points, 6 steps): 12 s on 16 vCPUs (AMD EPYC).", "r²SCAN single point with band energies (4 atoms, 640 k-points, bands at 288 k-points): 10 s on 4 vCPUs (AMD EPYC).", "r²SCAN single point with density of states (4 atoms, 2,000 k-points): 20 s on 4 vCPUs (AMD EPYC).", "r²SCAN+SOC single point with density of states (4 atoms, 2,000 k-points): 12 s on 16 vCPUs (AMD EPYC).", "Together these used 21 vCPU-minutes."]}}